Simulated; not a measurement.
{"material": "amorphous Al₀.₈Nb₀.₂O₁.₇ on GaN", "family": "amorphous insulators on GaN and silicon carbide", "design": {"channel": "GaN", "host": "Al", "guest": "Nb", "share": 0.2, "nitrogen": 0}, "what": "one periodic stack of amorphous Al₀.₈Nb₀.₂O₁.₇ and GaN(0001), with two interfaces", "formula": "Al37Ga120Nb9H18N120O87", "method": "Quenched from the melt with the learned potential PET-MAD, and partly relaxed in r²SCAN with the channel's inner planes held. The barriers use this stack's line-up, HSE06 edges for the channel, and dielectric-dependent PBE0 edges for the vibrating glass. The channel is two mirrored halves, whose backs are capped with hydrogen and face each other across a gap.", "check_against_measurements": {"summary": "Barriers for holes were compared with 18 photoemission values from three groups, mostly of simple oxides on GaN. A change of insulator within one group's values was 0.63 eV off, against 1.03 eV for predicting no change, but among the metal oxides alone it was hardly better than predicting no change. Barriers for electrons failed the same check (1.6 eV off, no better than no change), and oxynitrides, the interface's own dipole and the other properties are unchecked.", "properties": {"barrier for holes": {"bar": "missed, with an error in a change of 0.63 eV, where 0.5 was allowed and predicting no change gives 1.03", "least_change_taken_as_resolved": "0.65 eV"}}, "failed": {"barrier for electrons": "an error in a change of 1.63 eV, against a bar of 0.50 and 1.60 for predicting no change"}}, "known_limit": "Against 12 measured cases on GaN and SiC, ten of this method's conduction edges were within about 0.8 eV, as often high as low. MgO's was about 3 eV too low, and that of an oxide of Al and Ti 1.5 eV too high. So a change in the barrier for electrons between insulators was no better than predicting none.", "caveats": ["By our own rule, a cell is partly crystallised if its cations' strongest Bragg peak is over half a perfect crystal's. Glassy ones have 0.15 to 0.4 of it, and some lie between.", "The hybrid's gaps of these glasses can miss those of real films by about 2 eV either way. Silica's is 9.9 eV against a measured 8.9 (Afanas'ev and Stesmans, 2000), and MgO's barriers on GaN are 2.3 eV for holes and 0.1 for electrons, against a measured 1.2 and 2.8 (Supardan and colleagues, 2019)."], "against_photoemission": "This very pair wasn't compared. In the check's Al₂O₃ on GaN, the insulator's conduction edge over the channel's valence edge is 0.13 eV above the median of 3 series of measurements (whose values span 0.8 eV), and the barrier for holes is within 0.1 eV of the median of 2 series of measurements (whose values span 0.8 eV). This design may miss by another amount.", "quench_ps": 13.8, "partly_crystallised": false, "strongest_bragg_peak_of_the_cations": 0.245, "barriers_ev": {"electrons": 1.963, "holes": 1.553}, "r2scan_gap_at_one_k_point_ev": 2.099, "largest_force_left_ev_angstrom": 0.046, "structure_from_learned_potential": {"lattice_angstrom": [[9.567, 5.524, 0.0], [-9.567, 5.524, 0.0], [0.0, 0.0, 45.67]], "sites_fractional": [["Ga", 0.0018, 0.4967, 0.6156], ["Ga", 0.1611, 0.8258, 0.616], ["Ga", 0.9985, 0.9989, 0.6149], ["Ga", 0.168, 0.3307, 0.612], ["Ga", 0.3318, 0.6629, 0.6146], ["Ga", 0.3299, 0.1644, 0.6129], ["Ga", 0.5078, 0.5021, 0.616], ["Ga", 0.6655, 0.8326, 0.6139], ["Ga", 0.4916, 0.9961, 0.6155], ["Ga", 0.6564, 0.3242, 0.6143], ["Ga", 0.8343, 0.6646, 0.6141], ["Ga", 0.8287, 0.1638, 0.6127], ["N", 0.1633, 0.6627, 0.6], ["N", 0.3249, 0.9937, 0.6003], ["N", 0.1641, 0.1638, 0.5989], ["N", 0.3391, 0.4988, 0.6005], ["N", 0.4981, 0.8327, 0.6013], ["N", 0.4972, 0.3325, 0.5998], ["N", 0.6708, 0.6685, 0.5998], ["N", 0.8316, 0.9986, 0.6002], ["N", 0.6581, 0.1607, 0.5997], ["N", 0.8305, 0.4937, 0.6026], ["N", 0.9988, 0.8307, 0.6008], ["N", 0.9989, 0.3318, 0.6002], ["Ga", 0.1662, 0.6665, 0.5578], ["Ga", 0.3319, 0.9987, 0.5578], ["Ga", 0.1664, 0.166, 0.557], ["Ga", 0.3351, 0.5003, 0.5578], ["Ga", 0.4997, 0.8336, 0.5581], ["Ga", 0.4995, 0.3338, 0.5575], ["Ga", 0.667, 0.6667, 0.5575], ["Ga", 0.8335, 0.9996, 0.5576], ["Ga", 0.6647, 0.1655, 0.5574], ["Ga", 0.8332, 0.499, 0.5583], ["Ga", 0.0007, 0.8334, 0.558], ["Ga", 1.0, 0.3337, 0.5574], ["N", 0.0, 0.5, 0.5435], ["N", 0.1667, 0.8333, 0.5435], ["N", 0.0, 0.0, 0.5435], ["N", 0.1667, 0.3333, 0.5435], ["N", 0.3333, 0.6667, 0.5435], ["N", 0.3333, 0.1667, 0.5435], ["N", 0.5, 0.5, 0.5435], ["N", 0.6667, 0.8333, 0.5435], ["N", 0.5, 0.0, 0.5435], ["N", 0.6667, 0.3333, 0.5435], ["N", 0.8333, 0.6667, 0.5435], ["N", 0.8333, 0.1667, 0.5435], ["Ga", 0.0, 0.5, 0.5006], ["Ga", 0.1667, 0.8333, 0.5006], ["Ga", 0.0, 0.0, 0.5006], ["Ga", 0.1667, 0.3333, 0.5006], ["Ga", 0.3333, 0.6667, 0.5006], ["Ga", 0.3333, 0.1667, 0.5006], ["Ga", 0.5, 0.5, 0.5006], ["Ga", 0.6667, 0.8333, 0.5006], ["Ga", 0.5, 0.0, 0.5006], ["Ga", 0.6667, 0.3333, 0.5006], ["Ga", 0.8333, 0.6667, 0.5006], ["Ga", 0.8333, 0.1667, 0.5006], ["N", 0.1667, 0.6667, 0.4866], ["N", 0.3333, 1.0, 0.4866], ["N", 0.1667, 0.1667, 0.4866], ["N", 0.3333, 0.5, 0.4866], ["N", 0.5, 0.8333, 0.4866], ["N", 0.5, 0.3333, 0.4866], ["N", 0.6667, 0.6667, 0.4866], ["N", 0.8333, 1.0, 0.4866], ["N", 0.6667, 0.1667, 0.4866], ["N", 0.8333, 0.5, 0.4866], ["N", 0.0, 0.8333, 0.4866], ["N", 1.0, 0.3333, 0.4866], ["Ga", 0.1667, 0.6667, 0.4437], ["Ga", 0.3333, 1.0, 0.4437], ["Ga", 0.1667, 0.1667, 0.4437], ["Ga", 0.3333, 0.5, 0.4437], ["Ga", 0.5, 0.8333, 0.4437], ["Ga", 0.5, 0.3333, 0.4437], ["Ga", 0.6667, 0.6667, 0.4437], ["Ga", 0.8333, 1.0, 0.4437], ["Ga", 0.6667, 0.1667, 0.4437], ["Ga", 0.8333, 0.5, 0.4437], ["Ga", 0.0, 0.8333, 0.4437], ["Ga", 1.0, 0.3333, 0.4437], ["N", 0.0, 0.5, 0.4297], ["N", 0.1667, 0.8333, 0.4297], ["N", 0.0, 0.0, 0.4297], ["N", 0.1667, 0.3333, 0.4297], ["N", 0.3333, 0.6667, 0.4297], ["N", 0.3333, 0.1667, 0.4297], ["N", 0.5, 0.5, 0.4297], ["N", 0.6667, 0.8333, 0.4297], ["N", 0.5, 0.0, 0.4297], ["N", 0.6667, 0.3333, 0.4297], ["N", 0.8333, 0.6667, 0.4297], ["N", 0.8333, 0.1667, 0.4297], ["Ga", 0.0, 0.5, 0.3869], ["Ga", 0.1667, 0.8333, 0.3869], ["Ga", 0.0, 0.0, 0.3869], ["Ga", 0.1667, 0.3333, 0.3869], ["Ga", 0.3333, 0.6667, 0.3869], ["Ga", 0.3333, 0.1667, 0.3869], ["Ga", 0.5, 0.5, 0.3869], ["Ga", 0.6667, 0.8333, 0.3869], ["Ga", 0.5, 0.0, 0.3869], ["Ga", 0.6667, 0.3333, 0.3869], ["Ga", 0.8333, 0.6667, 0.3869], ["Ga", 0.8333, 0.1667, 0.3869], ["N", 0.1667, 0.6667, 0.3729], ["N", 0.3333, 1.0, 0.3729], ["N", 0.1667, 0.1667, 0.3729], ["N", 0.3333, 0.5, 0.3729], ["N", 0.5, 0.8333, 0.3729], ["N", 0.5, 0.3333, 0.3729], ["N", 0.6667, 0.6667, 0.3729], ["N", 0.8333, 1.0, 0.3729], ["N", 0.6667, 0.1667, 0.3729], ["N", 0.8333, 0.5, 0.3729], ["N", 0.0, 0.8333, 0.3729], ["N", 1.0, 0.3333, 0.3729], ["H", 0.3333, 1.0, 0.3505], ["H", 0.1667, 0.1667, 0.3505], ["H", 0.3333, 0.5, 0.3505], ["H", 0.5, 0.8333, 0.3505], ["H", 0.6667, 0.6667, 0.3505], ["H", 0.6667, 0.1667, 0.3505], ["H", 0.8333, 0.5, 0.3505], ["H", 0.0, 0.8333, 0.3505], ["H", 1.0, 0.3333, 0.3505], ["Ga", 0.0043, 0.4995, 0.9996], ["Ga", 0.172, 0.8386, 0.0011], ["Ga", 0.0031, 0.9981, 0.0005], ["Ga", 0.1732, 0.3379, 0.9982], ["Ga", 0.3399, 0.6642, 0.0001], ["Ga", 0.3396, 0.1701, 0.0032], ["Ga", 0.5037, 0.5, 0.0031], ["Ga", 0.6698, 0.8368, 0.0029], ["Ga", 0.4984, 1.0, 0.0005], ["Ga", 0.6718, 0.3408, 0.0001], ["Ga", 0.8442, 0.6689, 0.9976], ["Ga", 0.8416, 0.1692, 0.9999], ["N", 0.1719, 0.6678, 0.0122], ["N", 0.3375, 0.0021, 0.0162], ["N", 0.1682, 0.1687, 0.0128], ["N", 0.3348, 0.4991, 0.0154], ["N", 0.5012, 0.8347, 0.015], ["N", 0.5062, 0.3355, 0.0166], ["N", 0.6761, 0.6699, 0.0126], ["N", 0.839, 0.003, 0.0149], ["N", 0.6712, 0.1687, 0.0116], ["N", 0.8416, 0.5046, 0.014], ["N", 0.0021, 0.833, 0.0147], ["N", 0.006, 0.3352, 0.0139], ["Ga", 0.1674, 0.6667, 0.0562], ["Ga", 0.3339, 1.0, 0.0578], ["Ga", 0.1665, 0.1674, 0.0565], ["Ga", 0.3327, 0.4995, 0.0574], ["Ga", 0.4994, 0.8334, 0.0573], ["Ga", 0.5011, 0.3334, 0.0581], ["Ga", 0.669, 0.6671, 0.0566], ["Ga", 0.8346, 0.001, 0.0573], ["Ga", 0.6672, 0.1671, 0.056], ["Ga", 0.8346, 0.5011, 0.0566], ["Ga", 0.9997, 0.8328, 0.0569], ["Ga", 0.0012, 0.3338, 0.0566], ["N", 0.0, 0.5, 0.0709], ["N", 0.1667, 0.8333, 0.0709], ["N", 0.0, 0.0, 0.0709], ["N", 0.1667, 0.3333, 0.0709], ["N", 0.3333, 0.6667, 0.0709], ["N", 0.3333, 0.1667, 0.0709], ["N", 0.5, 0.5, 0.0709], ["N", 0.6667, 0.8333, 0.0709], ["N", 0.5, 0.0, 0.0709], ["N", 0.6667, 0.3333, 0.0709], ["N", 0.8333, 0.6667, 0.0709], ["N", 0.8333, 0.1667, 0.0709], ["Ga", 0.0, 0.5, 0.1137], ["Ga", 0.1667, 0.8333, 0.1137], ["Ga", 0.0, 0.0, 0.1137], ["Ga", 0.1667, 0.3333, 0.1137], ["Ga", 0.3333, 0.6667, 0.1137], ["Ga", 0.3333, 0.1667, 0.1137], ["Ga", 0.5, 0.5, 0.1137], ["Ga", 0.6667, 0.8333, 0.1137], ["Ga", 0.5, 0.0, 0.1137], ["Ga", 0.6667, 0.3333, 0.1137], ["Ga", 0.8333, 0.6667, 0.1137], ["Ga", 0.8333, 0.1667, 0.1137], ["N", 0.1667, 0.6667, 0.1278], ["N", 0.3333, 1.0, 0.1278], ["N", 0.1667, 0.1667, 0.1278], ["N", 0.3333, 0.5, 0.1278], ["N", 0.5, 0.8333, 0.1278], ["N", 0.5, 0.3333, 0.1278], ["N", 0.6667, 0.6667, 0.1278], ["N", 0.8333, 1.0, 0.1278], ["N", 0.6667, 0.1667, 0.1278], ["N", 0.8333, 0.5, 0.1278], ["N", 0.0, 0.8333, 0.1278], ["N", 1.0, 0.3333, 0.1278], ["Ga", 0.1667, 0.6667, 0.1706], ["Ga", 0.3333, 1.0, 0.1706], ["Ga", 0.1667, 0.1667, 0.1706], ["Ga", 0.3333, 0.5, 0.1706], ["Ga", 0.5, 0.8333, 0.1706], ["Ga", 0.5, 0.3333, 0.1706], ["Ga", 0.6667, 0.6667, 0.1706], ["Ga", 0.8333, 1.0, 0.1706], ["Ga", 0.6667, 0.1667, 0.1706], ["Ga", 0.8333, 0.5, 0.1706], ["Ga", 0.0, 0.8333, 0.1706], ["Ga", 1.0, 0.3333, 0.1706], ["N", 0.0, 0.5, 0.1846], ["N", 0.1667, 0.8333, 0.1846], ["N", 0.0, 0.0, 0.1846], ["N", 0.1667, 0.3333, 0.1846], ["N", 0.3333, 0.6667, 0.1846], ["N", 0.3333, 0.1667, 0.1846], ["N", 0.5, 0.5, 0.1846], ["N", 0.6667, 0.8333, 0.1846], ["N", 0.5, 0.0, 0.1846], ["N", 0.6667, 0.3333, 0.1846], ["N", 0.8333, 0.6667, 0.1846], ["N", 0.8333, 0.1667, 0.1846], ["Ga", 0.0, 0.5, 0.2275], ["Ga", 0.1667, 0.8333, 0.2275], ["Ga", 0.0, 0.0, 0.2275], ["Ga", 0.1667, 0.3333, 0.2275], ["Ga", 0.3333, 0.6667, 0.2275], ["Ga", 0.3333, 0.1667, 0.2275], ["Ga", 0.5, 0.5, 0.2275], ["Ga", 0.6667, 0.8333, 0.2275], ["Ga", 0.5, 0.0, 0.2275], ["Ga", 0.6667, 0.3333, 0.2275], ["Ga", 0.8333, 0.6667, 0.2275], ["Ga", 0.8333, 0.1667, 0.2275], ["N", 0.1667, 0.6667, 0.2415], ["N", 0.3333, 1.0, 0.2415], ["N", 0.1667, 0.1667, 0.2415], ["N", 0.3333, 0.5, 0.2415], ["N", 0.5, 0.8333, 0.2415], ["N", 0.5, 0.3333, 0.2415], ["N", 0.6667, 0.6667, 0.2415], ["N", 0.8333, 1.0, 0.2415], ["N", 0.6667, 0.1667, 0.2415], ["N", 0.8333, 0.5, 0.2415], ["N", 0.0, 0.8333, 0.2415], ["N", 1.0, 0.3333, 0.2415], ["H", 0.3333, 1.0, 0.2638], ["H", 0.1667, 0.1667, 0.2638], ["H", 0.3333, 0.5, 0.2638], ["H", 0.5, 0.8333, 0.2638], ["H", 0.6667, 0.6667, 0.2638], ["H", 0.6667, 0.1667, 0.2638], ["H", 0.8333, 0.5, 0.2638], ["H", 0.0, 0.8333, 0.2638], ["H", 1.0, 0.3333, 0.2638], ["O", 0.5458, 0.1732, 0.7886], ["Nb", 0.2091, 0.1941, 0.8321], ["O", 0.2623, 0.0845, 0.8071], ["O", 0.8911, 0.1669, 0.9597], ["O", 0.4855, 0.9041, 0.779], ["O", 0.0079, 0.6123, 0.9043], ["O", 0.5696, 0.0732, 0.8781], ["O", 0.5619, 0.5835, 0.8684], ["Nb", 0.5013, 0.807, 0.8163], ["O", 0.8353, 0.8635, 0.7071], ["O", 0.7093, 0.4632, 0.9088], ["O", 0.8968, 0.4329, 0.7539], ["Al", 0.1646, 0.1667, 0.6664], ["O", 0.6786, 0.5826, 0.7049], ["Nb", 0.7509, 0.7381, 0.6778], ["O", 0.3889, 0.6627, 0.9609], ["O", 0.8231, 0.9417, 0.7672], ["Al", 0.9707, 0.5037, 0.7894], ["O", 0.9695, 0.8853, 0.9035], ["Al", 0.6512, 0.9641, 0.8838], ["Al", 0.2073, 0.3281, 0.7228], ["O", 0.4773, 0.2996, 0.7004], ["O", 0.5054, 0.1843, 0.922], ["Al", 0.8837, 0.8572, 0.7436], ["O", 0.5263, 0.8271, 0.8584], ["Nb", 0.8674, 0.5196, 0.932], ["O", 0.9667, 0.9631, 0.9599], ["Al", 0.4769, 0.4122, 0.8788], ["Al", 0.994, 0.6344, 0.676], ["Al", 0.8328, 0.9935, 0.9463], ["O", 0.6996, 0.9857, 0.8071], ["Al", 0.7527, 0.4225, 0.8402], ["Al", 0.5054, 0.3365, 0.9449], ["O", 0.2195, 0.5869, 0.8677], ["O", 0.3024, 0.3403, 0.8644], ["Al", 0.7088, 0.2976, 0.7719], ["O", 0.7881, 0.4462, 0.6932], ["O", 0.0186, 0.0171, 0.654], ["O", 0.5823, 0.8678, 0.7358], ["O", 0.0325, 0.6833, 0.7873], ["O", 0.0222, 0.1199, 0.8136], ["Al", 0.1795, 0.4841, 0.6688], ["O", 0.7957, 0.1697, 0.6514], ["O", 0.8996, 0.2587, 0.7073], ["O", 0.0886, 0.301, 0.7523], ["O", 0.7973, 0.3921, 0.8048], ["O", 0.5169, 0.8394, 0.9106], ["Al", 0.6878, 0.6749, 0.8435], ["O", 0.6145, 0.2941, 0.6545], ["O", 0.2976, 0.8251, 0.8818], ["Al", 0.9282, 0.2663, 0.8689], ["O", 0.2691, 0.3422, 0.8061], ["O", 0.3746, 0.1791, 0.9642], ["Al", 0.0562, 0.7588, 0.7503], ["Al", 0.1406, 0.9705, 0.8805], ["O", 0.7861, 0.9716, 0.91], ["O", 0.9359, 0.841, 0.8066], ["Nb", 0.7661, 0.2562, 0.6828], ["O", 0.3065, 0.64, 0.6533], ["O", 0.7639, 0.1708, 0.7607], ["O", 0.1001, 0.4583, 0.7945], ["Al", 0.5027, 0.8341, 0.9479], ["O", 0.1796, 0.3729, 0.9572], ["Al", 0.1548, 0.5211, 0.8306], ["O", 0.8033, 0.8543, 0.8523], ["Al", 0.3584, 0.4881, 0.9404], ["O", 0.2999, 0.0022, 0.6967], ["O", 0.4548, 0.9594, 0.96], ["O", 0.6155, 0.7234, 0.8129], ["O", 0.9821, 0.4626, 0.9588], ["O", 0.677, 0.3948, 0.962], ["O", 0.0338, 0.5867, 0.8369], ["Al", 0.6807, 0.9852, 0.7658], ["O", 0.396, 0.9404, 0.8246], ["O", 0.5873, 0.3422, 0.8622], ["O", 0.1778, 0.1711, 0.7056], ["Al", 0.2048, 0.4199, 0.8811], ["Nb", 0.8588, 0.9529, 0.812], ["Al", 0.9004, 0.9731, 0.8812], ["Al", 0.9294, 0.2924, 0.7441], ["O", 0.1442, 0.7811, 0.6571], ["O", 0.8093, 0.3077, 0.9203], ["O", 0.5984, 0.1419, 0.6991], ["O", 0.203, 0.4571, 0.704], ["O", 0.8234, 0.0855, 0.865], ["O", 0.18, 0.8896, 0.9632], ["Nb", 0.3883, 0.7753, 0.7419], ["Al", 0.3452, 0.0291, 0.9431], ["O", 0.0699, 0.9271, 0.7425], ["O", 0.2586, 0.8529, 0.7575], ["O", 0.3295, 0.5508, 0.9071], ["O", 0.0153, 0.4948, 0.6583], ["O", 0.6699, 0.8835, 0.9635], ["Nb", 0.3721, 0.0219, 0.7866], ["Al", 0.8011, 0.5377, 0.729], ["O", 0.3194, 0.7655, 0.705], ["O", 0.5807, 0.5307, 0.6537], ["O", 0.4745, 0.4674, 0.9644], ["O", 0.043, 0.319, 0.9027], ["Al", 0.2341, 0.4258, 0.7753], ["O", 0.077, 0.8148, 0.8567], ["Al", 0.9807, 0.7214, 0.8238], ["O", 0.9027, 0.6823, 0.9563], ["Al", 0.3042, 0.8634, 0.6768], ["O", 0.3255, 0.6049, 0.7594], ["O", 0.0051, 0.6625, 0.7145], ["O", 0.6465, 0.3906, 0.7494], ["Al", 0.007, 0.3285, 0.9406], ["O", 0.084, 0.3511, 0.8487], ["O", 0.7976, 0.6004, 0.8366], ["Al", 0.2212, 0.0507, 0.7239], ["Al", 0.119, 0.6878, 0.8716], ["Nb", 0.6557, 0.2648, 0.8953], ["O", 0.3312, 0.6496, 0.8182], ["O", 0.322, 0.1738, 0.6532], ["Al", 0.6149, 0.4309, 0.6792], ["O", 0.6738, 0.8163, 0.6543], ["O", 0.426, 0.3817, 0.9162], ["O", 0.1651, 0.324, 0.6529], ["O", 0.2127, 0.9825, 0.9163], ["Al", 0.0466, 0.8811, 0.9379], ["Al", 0.3914, 0.9863, 0.8614], ["Al", 0.4496, 0.1457, 0.6767], ["O", 0.0728, 0.0778, 0.8657], ["O", 0.856, 0.6894, 0.7514], ["Al", 0.4655, 0.3163, 0.7392], ["O", 0.3495, 0.3802, 0.7476], ["O", 0.3578, 0.1354, 0.7502], ["Al", 0.3831, 0.7172, 0.8862], ["O", 0.4409, 0.9914, 0.6545], ["O", 0.8705, 0.6808, 0.657], ["O", 0.8153, 0.3359, 0.8637], ["O", 0.3059, 0.0841, 0.8625]]}, "structure_after_r2scan": {"lattice_angstrom": [[9.567, 5.524, 0.0], [-9.567, 5.524, 0.0], [0.0, 0.0, 45.67]], "sites_fractional": [["Ga", 0.001, 0.496, 0.6155], ["Ga", 0.1609, 0.8254, 0.6158], ["Ga", 0.9981, 0.9986, 0.6147], ["Ga", 0.1675, 0.3303, 0.6118], ["Ga", 0.3307, 0.6614, 0.6146], ["Ga", 0.3292, 0.1638, 0.6127], ["Ga", 0.5071, 0.5012, 0.6157], ["Ga", 0.6644, 0.8315, 0.6135], ["Ga", 0.4906, 0.9952, 0.6154], ["Ga", 0.6558, 0.3232, 0.6143], ["Ga", 0.8337, 0.6642, 0.614], ["Ga", 0.828, 0.1634, 0.6125], ["N", 0.1627, 0.6622, 0.6], ["N", 0.3244, 0.9935, 0.6001], ["N", 0.1638, 0.1636, 0.5987], ["N", 0.3386, 0.498, 0.6004], ["N", 0.4969, 0.8316, 0.6012], ["N", 0.4969, 0.3319, 0.5997], ["N", 0.6703, 0.6675, 0.5997], ["N", 0.831, 0.9981, 0.6002], ["N", 0.6572, 0.1598, 0.5996], ["N", 0.8299, 0.4932, 0.6026], ["N", 0.9985, 0.8302, 0.6008], ["N", 0.9985, 0.3315, 0.6001], ["Ga", 0.1662, 0.6665, 0.5578], ["Ga", 0.3318, 0.9987, 0.5577], ["Ga", 0.1664, 0.1661, 0.5569], ["Ga", 0.3351, 0.5002, 0.5578], ["Ga", 0.4994, 0.8335, 0.5581], ["Ga", 0.4995, 0.3337, 0.5575], ["Ga", 0.6671, 0.6666, 0.5574], ["Ga", 0.8334, 0.9996, 0.5576], ["Ga", 0.6645, 0.1654, 0.5574], ["Ga", 0.8331, 0.499, 0.5583], ["Ga", 0.0006, 0.8334, 0.5579], ["Ga", 1.0, 0.3338, 0.5574], ["N", 0.0, 0.5, 0.5435], ["N", 0.1667, 0.8333, 0.5435], ["N", 0.0, 0.0, 0.5435], ["N", 0.1667, 0.3333, 0.5435], ["N", 0.3333, 0.6667, 0.5435], ["N", 0.3333, 0.1667, 0.5435], ["N", 0.5, 0.5, 0.5435], ["N", 0.6667, 0.8333, 0.5435], ["N", 0.5, 0.0, 0.5435], ["N", 0.6667, 0.3333, 0.5435], ["N", 0.8333, 0.6667, 0.5435], ["N", 0.8333, 0.1667, 0.5435], ["Ga", 0.0, 0.5, 0.5006], ["Ga", 0.1667, 0.8333, 0.5006], ["Ga", 0.0, 0.0, 0.5006], ["Ga", 0.1667, 0.3333, 0.5006], ["Ga", 0.3333, 0.6667, 0.5006], ["Ga", 0.3333, 0.1667, 0.5006], ["Ga", 0.5, 0.5, 0.5006], ["Ga", 0.6667, 0.8333, 0.5006], ["Ga", 0.5, 0.0, 0.5006], ["Ga", 0.6667, 0.3333, 0.5006], ["Ga", 0.8333, 0.6667, 0.5006], ["Ga", 0.8333, 0.1667, 0.5006], ["N", 0.1667, 0.6667, 0.4866], ["N", 0.3333, 1.0, 0.4866], ["N", 0.1667, 0.1667, 0.4866], ["N", 0.3333, 0.5, 0.4866], ["N", 0.5, 0.8333, 0.4866], ["N", 0.5, 0.3333, 0.4866], ["N", 0.6667, 0.6667, 0.4866], ["N", 0.8333, 1.0, 0.4866], ["N", 0.6667, 0.1667, 0.4866], ["N", 0.8333, 0.5, 0.4866], ["N", 0.0, 0.8333, 0.4866], ["N", 1.0, 0.3333, 0.4866], ["Ga", 0.1667, 0.6667, 0.4437], ["Ga", 0.3333, 1.0, 0.4437], ["Ga", 0.1667, 0.1667, 0.4437], ["Ga", 0.3333, 0.5, 0.4437], ["Ga", 0.5, 0.8333, 0.4437], ["Ga", 0.5, 0.3333, 0.4437], ["Ga", 0.6667, 0.6667, 0.4437], ["Ga", 0.8333, 1.0, 0.4437], ["Ga", 0.6667, 0.1667, 0.4437], ["Ga", 0.8333, 0.5, 0.4437], ["Ga", 0.0, 0.8333, 0.4437], ["Ga", 1.0, 0.3333, 0.4437], ["N", 0.0, 0.5, 0.4297], ["N", 0.1667, 0.8333, 0.4297], ["N", 0.0, 0.0, 0.4297], ["N", 0.1667, 0.3333, 0.4297], ["N", 0.3333, 0.6667, 0.4297], ["N", 0.3333, 0.1667, 0.4297], ["N", 0.5, 0.5, 0.4297], ["N", 0.6667, 0.8333, 0.4297], ["N", 0.5, 0.0, 0.4297], ["N", 0.6667, 0.3333, 0.4297], ["N", 0.8333, 0.6667, 0.4297], ["N", 0.8333, 0.1667, 0.4297], ["Ga", 0.0, 0.5, 0.3869], ["Ga", 0.1667, 0.8333, 0.3869], ["Ga", 0.0, 0.0, 0.3869], ["Ga", 0.1667, 0.3333, 0.3869], ["Ga", 0.3333, 0.6667, 0.3869], ["Ga", 0.3333, 0.1667, 0.3869], ["Ga", 0.5, 0.5, 0.3869], ["Ga", 0.6667, 0.8333, 0.3869], ["Ga", 0.5, 0.0, 0.3869], ["Ga", 0.6667, 0.3333, 0.3869], ["Ga", 0.8333, 0.6667, 0.3869], ["Ga", 0.8333, 0.1667, 0.3869], ["N", 0.1667, 0.6667, 0.3729], ["N", 0.3333, 1.0, 0.3729], ["N", 0.1667, 0.1667, 0.3729], ["N", 0.3333, 0.5, 0.3729], ["N", 0.5, 0.8333, 0.3729], ["N", 0.5, 0.3333, 0.3729], ["N", 0.6667, 0.6667, 0.3729], ["N", 0.8333, 1.0, 0.3729], ["N", 0.6667, 0.1667, 0.3729], ["N", 0.8333, 0.5, 0.3729], ["N", 0.0, 0.8333, 0.3729], ["N", 1.0, 0.3333, 0.3729], ["H", 0.3333, 1.0, 0.3505], ["H", 0.1667, 0.1667, 0.3505], ["H", 0.3333, 0.5, 0.3505], ["H", 0.5, 0.8333, 0.3505], ["H", 0.6667, 0.6667, 0.3505], ["H", 0.6667, 0.1667, 0.3505], ["H", 0.8333, 0.5, 0.3505], ["H", 0.0, 0.8333, 0.3505], ["H", 1.0, 0.3333, 0.3505], ["Ga", 0.0023, 0.5005, 0.9992], ["Ga", 0.1704, 0.8402, 0.0006], ["Ga", 0.0014, 0.999, 0.0002], ["Ga", 0.1725, 0.3396, 0.9983], ["Ga", 0.3383, 0.6654, 0.0001], ["Ga", 0.3381, 0.1716, 0.003], ["Ga", 0.5025, 0.5015, 0.0028], ["Ga", 0.6682, 0.8383, 0.0027], ["Ga", 0.4968, 0.0018, 0.0004], ["Ga", 0.6702, 0.3423, 0.9998], ["Ga", 0.8429, 0.6703, 0.9973], ["Ga", 0.8403, 0.1703, 0.9997], ["N", 0.1703, 0.6692, 0.012], ["N", 0.3359, 0.0035, 0.016], ["N", 0.1666, 0.1698, 0.0128], ["N", 0.3341, 0.5007, 0.0154], ["N", 0.4998, 0.8363, 0.015], ["N", 0.5051, 0.337, 0.0165], ["N", 0.6749, 0.6717, 0.0125], ["N", 0.8377, 0.0043, 0.0148], ["N", 0.6703, 0.1703, 0.0116], ["N", 0.8403, 0.5058, 0.0138], ["N", 0.0009, 0.8343, 0.0145], ["N", 0.0049, 0.3365, 0.0137], ["Ga", 0.167, 0.6669, 0.056], ["Ga", 0.3337, 0.0001, 0.0577], ["Ga", 0.1662, 0.1675, 0.0564], ["Ga", 0.3326, 0.4997, 0.0573], ["Ga", 0.4992, 0.8336, 0.0573], ["Ga", 0.501, 0.3336, 0.0579], ["Ga", 0.669, 0.6673, 0.0564], ["Ga", 0.8345, 0.0012, 0.0572], ["Ga", 0.6671, 0.1673, 0.0559], ["Ga", 0.8345, 0.5014, 0.0564], ["Ga", 0.9995, 0.8329, 0.0568], ["Ga", 0.0011, 0.334, 0.0565], ["N", 0.0, 0.5, 0.0709], ["N", 0.1667, 0.8333, 0.0709], ["N", 0.0, 0.0, 0.0709], ["N", 0.1667, 0.3333, 0.0709], ["N", 0.3333, 0.6667, 0.0709], ["N", 0.3333, 0.1667, 0.0709], ["N", 0.5, 0.5, 0.0709], ["N", 0.6667, 0.8333, 0.0709], ["N", 0.5, 0.0, 0.0709], ["N", 0.6667, 0.3333, 0.0709], ["N", 0.8333, 0.6667, 0.0709], ["N", 0.8333, 0.1667, 0.0709], ["Ga", 0.0, 0.5, 0.1137], ["Ga", 0.1667, 0.8333, 0.1137], ["Ga", 0.0, 0.0, 0.1137], ["Ga", 0.1667, 0.3333, 0.1137], ["Ga", 0.3333, 0.6667, 0.1137], ["Ga", 0.3333, 0.1667, 0.1137], ["Ga", 0.5, 0.5, 0.1137], ["Ga", 0.6667, 0.8333, 0.1137], ["Ga", 0.5, 0.0, 0.1137], ["Ga", 0.6667, 0.3333, 0.1137], ["Ga", 0.8333, 0.6667, 0.1137], ["Ga", 0.8333, 0.1667, 0.1137], ["N", 0.1667, 0.6667, 0.1278], ["N", 0.3333, 1.0, 0.1278], ["N", 0.1667, 0.1667, 0.1278], ["N", 0.3333, 0.5, 0.1278], ["N", 0.5, 0.8333, 0.1278], ["N", 0.5, 0.3333, 0.1278], ["N", 0.6667, 0.6667, 0.1278], ["N", 0.8333, 1.0, 0.1278], ["N", 0.6667, 0.1667, 0.1278], ["N", 0.8333, 0.5, 0.1278], ["N", 0.0, 0.8333, 0.1278], ["N", 1.0, 0.3333, 0.1278], ["Ga", 0.1667, 0.6667, 0.1706], ["Ga", 0.3333, 1.0, 0.1706], ["Ga", 0.1667, 0.1667, 0.1706], ["Ga", 0.3333, 0.5, 0.1706], ["Ga", 0.5, 0.8333, 0.1706], ["Ga", 0.5, 0.3333, 0.1706], ["Ga", 0.6667, 0.6667, 0.1706], ["Ga", 0.8333, 1.0, 0.1706], ["Ga", 0.6667, 0.1667, 0.1706], ["Ga", 0.8333, 0.5, 0.1706], ["Ga", 0.0, 0.8333, 0.1706], ["Ga", 1.0, 0.3333, 0.1706], ["N", 0.0, 0.5, 0.1846], ["N", 0.1667, 0.8333, 0.1846], ["N", 0.0, 0.0, 0.1846], ["N", 0.1667, 0.3333, 0.1846], ["N", 0.3333, 0.6667, 0.1846], ["N", 0.3333, 0.1667, 0.1846], ["N", 0.5, 0.5, 0.1846], ["N", 0.6667, 0.8333, 0.1846], ["N", 0.5, 0.0, 0.1846], ["N", 0.6667, 0.3333, 0.1846], ["N", 0.8333, 0.6667, 0.1846], ["N", 0.8333, 0.1667, 0.1846], ["Ga", 0.0, 0.5, 0.2275], ["Ga", 0.1667, 0.8333, 0.2275], ["Ga", 0.0, 0.0, 0.2275], ["Ga", 0.1667, 0.3333, 0.2275], ["Ga", 0.3333, 0.6667, 0.2275], ["Ga", 0.3333, 0.1667, 0.2275], ["Ga", 0.5, 0.5, 0.2275], ["Ga", 0.6667, 0.8333, 0.2275], ["Ga", 0.5, 0.0, 0.2275], ["Ga", 0.6667, 0.3333, 0.2275], ["Ga", 0.8333, 0.6667, 0.2275], ["Ga", 0.8333, 0.1667, 0.2275], ["N", 0.1667, 0.6667, 0.2415], ["N", 0.3333, 1.0, 0.2415], ["N", 0.1667, 0.1667, 0.2415], ["N", 0.3333, 0.5, 0.2415], ["N", 0.5, 0.8333, 0.2415], ["N", 0.5, 0.3333, 0.2415], ["N", 0.6667, 0.6667, 0.2415], ["N", 0.8333, 1.0, 0.2415], ["N", 0.6667, 0.1667, 0.2415], ["N", 0.8333, 0.5, 0.2415], ["N", 0.0, 0.8333, 0.2415], ["N", 1.0, 0.3333, 0.2415], ["H", 0.3333, 1.0, 0.2638], ["H", 0.1667, 0.1667, 0.2638], ["H", 0.3333, 0.5, 0.2638], ["H", 0.5, 0.8333, 0.2638], ["H", 0.6667, 0.6667, 0.2638], ["H", 0.6667, 0.1667, 0.2638], ["H", 0.8333, 0.5, 0.2638], ["H", 0.0, 0.8333, 0.2638], ["H", 1.0, 0.3333, 0.2638], ["O", 0.5402, 0.1718, 0.7882], ["Nb", 0.2061, 0.1947, 0.8324], ["O", 0.2555, 0.0829, 0.8066], ["O", 0.8874, 0.1691, 0.9592], ["O", 0.4808, 0.9038, 0.7789], ["O", 0.0003, 0.6136, 0.9038], ["O", 0.5619, 0.0768, 0.8775], ["O", 0.5617, 0.5903, 0.8689], ["Nb", 0.4958, 0.8081, 0.8166], ["O", 0.8307, 0.8593, 0.7063], ["O", 0.7027, 0.4674, 0.9086], ["O", 0.8915, 0.4302, 0.7536], ["Al", 0.1634, 0.1666, 0.6663], ["O", 0.6746, 0.5776, 0.7048], ["Nb", 0.7434, 0.7321, 0.6773], ["O", 0.3854, 0.6655, 0.9607], ["O", 0.8201, 0.9418, 0.7661], ["Al", 0.9648, 0.5023, 0.7891], ["O", 0.9644, 0.8886, 0.9031], ["Al", 0.6441, 0.9679, 0.8842], ["Al", 0.2025, 0.3257, 0.7231], ["O", 0.4737, 0.2963, 0.7001], ["O", 0.4985, 0.1878, 0.9215], ["Al", 0.8786, 0.8539, 0.7427], ["O", 0.5224, 0.8295, 0.8588], ["Nb", 0.8609, 0.5203, 0.9315], ["O", 0.9629, 0.9655, 0.9597], ["Al", 0.4727, 0.4191, 0.8787], ["Al", 0.9924, 0.6337, 0.6759], ["Al", 0.8285, 0.9949, 0.9459], ["O", 0.6964, 0.9835, 0.8067], ["Al", 0.7479, 0.4271, 0.8397], ["Al", 0.5011, 0.3386, 0.9445], ["O", 0.214, 0.591, 0.8679], ["O", 0.2979, 0.3456, 0.8645], ["Al", 0.7032, 0.2956, 0.7717], ["O", 0.7849, 0.4416, 0.6933], ["O", 0.0185, 0.0175, 0.6536], ["O", 0.5761, 0.8619, 0.7363], ["O", 0.0277, 0.682, 0.7868], ["O", 0.0209, 0.1227, 0.8133], ["Al", 0.1756, 0.4815, 0.6688], ["O", 0.7957, 0.1726, 0.651], ["O", 0.8945, 0.2533, 0.7076], ["O", 0.0838, 0.2983, 0.7526], ["O", 0.7909, 0.3934, 0.8044], ["O", 0.5088, 0.8456, 0.9108], ["Al", 0.684, 0.68, 0.8432], ["O", 0.6122, 0.2916, 0.6544], ["O", 0.2911, 0.8287, 0.8815], ["Al", 0.9224, 0.2717, 0.8696], ["O", 0.2668, 0.3423, 0.8063], ["O", 0.3696, 0.1819, 0.9639], ["Al", 0.0513, 0.7564, 0.7499], ["Al", 0.1333, 0.9731, 0.8803], ["O", 0.7768, 0.9663, 0.91], ["O", 0.9349, 0.8424, 0.8053], ["Nb", 0.7619, 0.2519, 0.6831], ["O", 0.3042, 0.6354, 0.6531], ["O", 0.7578, 0.1687, 0.7607], ["O", 0.094, 0.4571, 0.7947], ["Al", 0.4983, 0.8375, 0.948], ["O", 0.1785, 0.3757, 0.9573], ["Al", 0.1492, 0.5234, 0.8306], ["O", 0.8018, 0.8607, 0.851], ["Al", 0.3567, 0.492, 0.9401], ["O", 0.2954, 1.0, 0.6964], ["O", 0.4519, 0.9639, 0.96], ["O", 0.6067, 0.7213, 0.8127], ["O", 0.9777, 0.4633, 0.9585], ["O", 0.6723, 0.3941, 0.9617], ["O", 0.028, 0.5892, 0.8368], ["Al", 0.6744, 0.9826, 0.7657], ["O", 0.3916, 0.9415, 0.8246], ["O", 0.5815, 0.3471, 0.8615], ["O", 0.1748, 0.1697, 0.7055], ["Al", 0.1997, 0.4239, 0.8811], ["Nb", 0.859, 0.9549, 0.8103], ["Al", 0.8933, 0.9763, 0.8808], ["Al", 0.9242, 0.289, 0.7444], ["O", 0.1422, 0.7794, 0.6568], ["O", 0.8011, 0.3104, 0.9193], ["O", 0.5932, 0.1369, 0.6989], ["O", 0.1969, 0.4529, 0.7039], ["O", 0.8162, 0.0913, 0.8666], ["O", 0.1763, 0.8914, 0.9627], ["Nb", 0.3824, 0.7726, 0.7424], ["Al", 0.3409, 0.0327, 0.9426], ["O", 0.0647, 0.9242, 0.7417], ["O", 0.2544, 0.8521, 0.7574], ["O", 0.3262, 0.5552, 0.907], ["O", 0.0131, 0.4938, 0.6581], ["O", 0.666, 0.8863, 0.9635], ["Nb", 0.3663, 0.0214, 0.7865], ["Al", 0.7958, 0.5339, 0.7288], ["O", 0.3179, 0.7645, 0.7049], ["O", 0.5793, 0.5287, 0.6535], ["O", 0.4736, 0.4717, 0.9641], ["O", 0.0389, 0.3246, 0.9031], ["Al", 0.2283, 0.4241, 0.7757], ["O", 0.0723, 0.8183, 0.8562], ["Al", 0.9767, 0.7227, 0.8232], ["O", 0.8975, 0.6833, 0.9561], ["Al", 0.3015, 0.862, 0.6768], ["O", 0.3189, 0.6018, 0.7597], ["O", 0.0034, 0.6608, 0.7143], ["O", 0.6411, 0.3873, 0.7491], ["Al", 0.0076, 0.3321, 0.9411], ["O", 0.077, 0.3548, 0.8491], ["O", 0.7928, 0.6046, 0.8359], ["Al", 0.2168, 0.0481, 0.7236], ["Al", 0.1132, 0.6909, 0.8712], ["Nb", 0.6482, 0.2686, 0.8944], ["O", 0.3251, 0.6517, 0.8184], ["O", 0.3205, 0.1733, 0.6529], ["Al", 0.612, 0.4275, 0.6791], ["O", 0.6713, 0.8144, 0.6537], ["O", 0.4218, 0.3857, 0.916], ["O", 0.1639, 0.3229, 0.6526], ["O", 0.2082, 0.9872, 0.9159], ["Al", 0.0427, 0.8842, 0.9374], ["Al", 0.3842, 0.9893, 0.8611], ["Al", 0.4462, 0.1432, 0.6766], ["O", 0.067, 0.082, 0.8658], ["O", 0.8514, 0.6867, 0.7507], ["Al", 0.4607, 0.3139, 0.7388], ["O", 0.3458, 0.3784, 0.7473], ["O", 0.3533, 0.1332, 0.7497], ["Al", 0.3772, 0.7218, 0.8864], ["O", 0.4371, 0.9889, 0.6542], ["O", 0.8673, 0.6789, 0.6569], ["O", 0.8085, 0.3396, 0.8632], ["O", 0.2991, 0.088, 0.8618]]}, "definitions": "The barrier for holes is the channel's valence edge less the insulator's, and that for electrons is the insulator's conduction edge less the channel's. By our own rule, the glass's valence edge passes over one filled level for every 20 anions, which in oxides usually puts it 0.2 to 0.7 eV under the highest, and with nitrogen can put it further. Its conduction edge passes over up to as many empty levels that are spread over fewer than ten atoms.", "run_times": ["r²SCAN and HSE06 on the channel's crystal (4 atoms): 11 s on 16 vCPUs (Intel Xeon).", "melt, quench and vibrations of the glass with PET-MAD, 6 runs (119 atoms): 934 to 1,156 s each on 4 vCPUs (Intel Xeon).", "r²SCAN relaxation of the glass in the DFT code, 6 runs (119 atoms): 106 to 622 s each on 16 vCPUs (AMD EPYC, Intel Xeon).", "levels of the glass in the DFT code, once with HSE06 and twice with dielectric-dependent PBE0, 6 runs (119 atoms): 239 to 442 s each on 16 vCPUs (AMD EPYC, Intel Xeon).", "melt and quench of the insulator on the channel with PET-MAD, 10 runs (301 atoms): 897 to 3,770 s each on 16 vCPUs (AMD EPYC, Intel Xeon).", "r²SCAN relaxation of the stack in the DFT code, 10 runs (391 atoms): 380 to 1,003 s each on 16 vCPUs (AMD EPYC, Intel Xeon)."]}